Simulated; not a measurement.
{"formula": "K2S3O6", "space_group": "Pnma", "property": "spin–orbit splittings at the band edges", "method": {"name": "r²SCAN with spin–orbit coupling", "program": "dft", "known_error": "In our tests on 11 semiconductors with no atom heavier than tellurium, r²SCAN's split-off energies were typically 5% under the measured ones (in Carrier and Wei, arXiv:cond-mat/0403409), while its gaps are usually too narrow, and its spin splittings have had only one test against measurement (Sakano et al., arXiv:1205.3005)."}, "notes": ["The bands, and so the gap, were made self-consistent with spin–orbit coupling, with no atom moved.", "The crystal has an inversion, which with time reversal keeps every level twofold, so no band's spins are split.", "The remaining notes are on the crystal's structure and ground state.", "The gap in r²SCAN is typically 20 to 30% too narrow, by our tests."], "structure": {"cell": {"a": 9.818, "b": 5.726, "c": 13.676}, "sites": [["K", "4c", 0.1316, 0.25, 0.0907], ["K", "4c", 0.1769, 0.25, 0.7608], ["S", "4c", 0.031, 0.25, 0.3219], ["S", "4c", 0.0926, 0.25, 0.4703], ["S", "4c", 0.305, 0.25, 0.4699], ["O", "4c", 0.3255, 0.25, 0.576], ["O", "4c", 0.3836, 0.25, 0.1648], ["O", "8d", 0.0826, 0.0376, 0.2764], ["O", "8d", 0.1448, 0.5381, 0.9228]], "relaxed_in": "r²SCAN", "starting_structure": "a calculated one from the Materials Project"}, "values": {"r²SCAN_gap_without_the_coupling_eV": 4.04, "r²SCAN_gap_with_the_coupling_eV": 4.04, "valence_top_at": "Γ", "conduction_bottom_at": "Γ", "valence_spin_splitting_meV": 0, "valence_spin_splitting_coefficient_α_eV_Å": 0, "conduction_spin_splitting_meV": 0, "conduction_spin_splitting_coefficient_α_eV_Å": 0}, "ground_state": {"method": "r²SCAN", "program": "dft", "energy_above_hull_meV_per_atom": 41, "magnetic_order": "none"}, "notes_on_the_results": {"notes": ["Without the coupling, neither edge is a threefold level that lies clear of the other bands, so no split-off energy is given."]}, "run_times": {"this_property": ["r²SCAN+SOC single point with band energies (44 atoms, 16 k-points, with a search for the band edges over many further k-points): 99 s on 16 vCPUs (Intel Xeon)."]}}